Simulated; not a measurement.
{"formula": "Na3Np3SnS8", "space_group": "R-3m", "property": "magnetic ground state among collinear orders", "method": {"name": "r²SCAN", "program": "dft", "known_error": "On compounds of Ce, Yb and the actinides in our tests, it told rightly whether a magnet has a net moment or is an antiferromagnet in 29 of 41, and gave moments to 30 of 43 that have no magnetic order."}, "notes": ["The moments are spins alone, and a site's is that within a sphere whose radius is about 0.4 of its atom's shortest bond.", "A label such as S1 counts that element's sites, in the structure's order.", "The values with spin–orbit coupling rest on a further run, with no atom moved and the spins started along c. All the others leave it out. A small change in an actinide's spin doesn't show that the coupling matters little.", "The polarisation is averaged over about 0.1 eV.", "A partly filled 5f shell has several states in r²SCAN, and a calculation can end in one that is up to 0.1 eV per atom above the lowest, with another gap and another ranking of the magnetic orders.", "The moments on neptunium are the spins alone, without the orbital moment, which opposes the spin and is usually as large or larger. The real moments on neptunium, and their order, may be quite different, or they may vanish.", "The fillings of the 5f orbitals in these states weren't compared, so some of the difference between them may not be a coupling of the spins.", "r²SCAN can give a metal moments that are too large, or that the real one lacks, and can choose the wrong order."], "caution": "Some of these results are doubtful; see the notes after them.", "values": {"magnetic_order": "ferromagnetic", "kind_of_order_is_decided_in_this_method": true, "net_moment_μB_per_formula_unit": 11.53, "magnetisation_T": 0.36, "site_moments_μB": {"Np": 3.53, "Sn": 0.04, "S1": -0.06}, "spin_polarisation_at_fermi_level_percent": 73, "with_spin_orbit": {"sizes_of_spin_moments_μB": {"Np": 3.34}, "net_spin_moment_μB_per_formula_unit": 10.84}, "without_it_on_the_same_k_points": {"sizes_of_spin_moments_μB": {"Np": 3.51}, "net_spin_moment_μB_per_formula_unit": 11.24}, "list_of_orders": [{"order": "parallel spins", "energy_meV_per_magnetic_atom": 0}, {"order": "spins opposed in 2/3 of the Np–Np pairs at 4.05 Å, 2/3 at 6.99 Å and 1/3 at 7.01 Å", "energy_meV_per_magnetic_atom": 26}, {"order": "spins opposed in 2/3 of the Np–Np pairs at 4.05 Å, 1/3 at 6.99 Å and 1/3 at 7.01 Å", "energy_meV_per_magnetic_atom": 47}, {"order": "spins opposed in none of the Np–Np pairs at 4.05 Å, half at 6.99 Å and none at 7.01 Å", "energy_meV_per_magnetic_atom": 54}]}, "structure": {"cell": {"a": 8.094, "c": 19.769}, "sites": [["Na", "9d", 0.5, 0, 0.5], ["Np", "9e", 0.5, 0, 0], ["Sn", "3a", 0, 0, 0], ["S", "6c", 0, 0, 0.2562], ["S", "18h", 0.1745, 0.8255, 0.5933]], "relaxed_in": "r²SCAN", "starting_structure": "a calculated one from the Alexandria database"}, "ground_state": {"method": "r²SCAN", "program": "dft", "energy_above_hull_meV_per_atom": 41}, "notes_on_the_results": {"notes": ["By their coarse meshes of k-points, the list's energies can be several meV off.", "This is the lowest state found from seven collinear starts. The list's distances and energies, per Np, are from rougher runs with fewer k-points, on the structure relaxed from parallel spins. With the two compared states relaxed and with the full k-points, the best other state lies 26 meV per Np higher. The list leaves out further states, from +54 up.", "The ground state's Fermi level lies about 0.7 eV below a gap of about 0.4 eV, with 2 holes between them for every 15 atoms. r²SCAN puts the filled 5f levels of neptunium too high and the empty ones too low, which can close a gap, and then makes its magnetic order and spin polarisation unreliable.", "Spin–orbit coupling takes the ground state's density of states at the Fermi level from 0.31 to 0.40 per eV per atom."]}}